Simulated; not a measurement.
{"formula": "Bi3ScS6", "space_group": "R-3", "property": "band gap", "method": {"name": "HSE06, without phonons or spin–orbit coupling, but for the values that name the coupling", "program": "dft", "known_error": "In our tests on 56 compounds of Tl, Pb or Bi, HSE06 without spin–orbit coupling missed the measured gap by 0.5 eV on average, and was usually too wide."}, "notes": ["HSE06's band edges were sought on its k-mesh, at points where the ground state's bands lie at or near their edges, and where its own levels pointed to a narrower gap. So a place that symmetry doesn't fix is usually taken from those bands, and is only rough.", "The change that spin–orbit coupling makes to the gap is from HSE06 made self-consistent with it.", "In our tests on 16 gaps under 4 eV, HSE06 with the coupling was 0.2 eV narrower than measured on average, and it can be 1 eV narrower in an ionic crystal.", "Coordinates of k are in the reciprocal axes of the conventional cell."], "structure": {"cell": {"a": 11.742, "c": 13.084}, "sites": [["Bi", "18f", 0.0562, 0.2656, 0.1986], ["Sc", "3a", 0, 0, 0], ["Sc", "3b", 0, 0, 0.5], ["S", "18f", 0.0297, 0.1985, 0.3957], ["S", "18f", 0.0323, 0.1896, 0.8828]], "relaxed_in": "r²SCAN+rVV10", "starting_structure": "a calculated one from the Alexandria database"}, "values": {"band_gap_eV": 2.33, "gap_type": "indirect", "valence_top_at": "near k = (0.04, 0.17, 0.56)", "conduction_bottom_at": "near k = (0, 0, 0.58)", "least_direct_gap_eV": 2.37, "least_direct_gap_at": "near k = (0, 0.04, 0.56)", "band_gap_with_spin_orbit_eV": 1.78, "gap_type_with_spin_orbit": "indirect, but nearly direct", "least_direct_gap_with_spin_orbit_eV": 1.8}, "ground_state": {"method": "r²SCAN+rVV10", "program": "dft", "energy_above_hull_meV_per_atom": 62, "band_gap_eV": 1.93, "band_gap_with_spin_orbit_eV": 1.43, "magnetic_order": "none"}, "notes_on_the_results": {"notes": ["At their nearest, the two edges' k-points lie 0.12 Å⁻¹ apart."]}, "run_times": {"this_property": ["HSE06 single point with band energies, 4 runs (20 atoms): from 18 s (2×2×2 k-mesh, bands at 5 k-points) to 2.1 min (3×3×3 k-mesh, bands at 3 k-points) on 16 vCPUs, summing to 3.6 min.", "HSE06+SOC single point with band energies (20 atoms, 2×2×2 k-mesh, bands at 4 k-points): 2.1 min on 32 vCPUs (Intel Xeon).", "Together these used 2.1 vCPU-hours."]}}